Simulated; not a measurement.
{"formula": "MoP", "space_group": "P-6m2", "property": "dilute substitutional solute", "of": {"solute": "Fe"}, "method": {"name": "r²SCAN supercell, relaxed in a fixed cell and corrected for its strain", "program": "dft", "known_error": "In pure non-magnetic metals, plain r²SCAN missed 22 measured heats of solution by 0.13 eV on average and up to 0.5, 32 changes of volume by 0.6 Å³ and up to 3.8, with transition metals' the worst, and 18 bindings with a vacancy by 0.07 eV and up to 0.2, and all three heats at saturation were 0.3 to 0.7 eV too high; no compound was checked."}, "notes": ["One atom of Fe took the place of one of Mo or P in a supercell of 54 atoms that repeats every 9.5 Å, and the atoms were relaxed in the fixed cell. Each of two unlike sites was calculated.", "No site between the atoms was calculated. Each relaxation kept its starting symmetry, so a lower form with less would have been missed. Zero-point motion and the entropy of vibrations are left out."], "structure": {"cell": {"a": 3.235, "c": 3.182}, "sites": [["Mo", "1a", 0, 0, 0], ["P", "1d", "1/3", "2/3", 0.5]], "relaxed_in": "r²SCAN", "starting_structure": "a measured one from the Crystallography Open Database"}, "values": {"replaces": "Mo", "heat_of_solution_from_its_element_eV": 0.31, "chemical_potential_of_the_replaced_atom_for_that_heat_from_its_element_eV": -1.16, "heat_of_solution_at_saturation_eV": 0.95, "change_of_volume_Å3_per_solute_atom": -2.5, "solute_moment_μB": 2.3}, "ground_state": {"method": "r²SCAN", "program": "dft", "energy_above_hull_meV_per_atom": 0, "magnetic_order": "none"}, "notes_on_the_results": {"notes": ["Its heat of solution on Mo is 0.31 eV, counted from ferromagnetic bcc Fe (space group Im-3m). That is for the growth of the host that favours the solute most, with a chemical potential, counted from the element at 0 K, of −1.16 eV for Mo, in equilibrium with solid MoP₂ from the Materials Project. It would be 1.81 eV on P, in the growth that favours each. So those differences aren't site preferences. In a growth in which the host is poorest in Mo, the Fe prefers the site of Mo to that of P by 2.66 eV. In a growth in which the host is poorest in P, the Fe prefers the site of Mo to that of P by 0.34 eV. At saturation the heat on Mo is 0.95 eV, with chemical potentials, counted from the elements at 0 K, of −0.08 eV for Fe and −0.60 eV for Mo, in equilibrium with solid FeP from the Materials Project. The higher that is, the less dissolves. r²SCAN puts the magnetic metal Fe too low in energy beside many of its compounds, so a heat that is counted from it may be some tenths of an eV too high, above all where the solute loses its moment.", "Relaxing moves the nearest atoms: 6 P by 0.03 Å inwards on average. By the cell's stress and the host's bulk modulus, each atom of Fe would shrink the crystal by 2.5 Å³, or 17% of a mean atom's volume. The Fe has a moment of 2.33 μB. A real solute's may fluctuate or be screened, which this calculation can't show, and its size and heat depend on it. The cell has a net moment of 1.97 μB, along the solute's."]}, "run_times": {"this_property": ["Choice of a supercell: 3 s on 16 vCPUs (AMD EPYC).", "r²SCAN single point, 3 runs (2 atoms, 18×18×18 k-mesh): 6 to 9 s each on 4 vCPUs (AMD EPYC), summing to 21 s.", "r²SCAN single point, 4 runs (54 atoms, spin-polarised): from 39 s (3×3×3 k-mesh) to 2.6 min (6×6×6 k-mesh) on 16 vCPUs (AMD EPYC), summing to 6.4 min.", "r²SCAN relaxation in a fixed cell, 6 runs (54 atoms, 3×3×3 k-mesh): from 19 s (4 steps) to 63 s (spin-polarised, 5 steps) on 16 vCPUs (AMD EPYC), summing to 3.8 min.", "Together these used 2.8 vCPU-hours.", "Its runs, timed or not, include those on the perfect crystal, but not any shared ones behind its elements' energies and its competing phases."]}}